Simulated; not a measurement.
{"formula": "Li3FeV(P2O7)2", "space_group": "P1", "property": "effective masses", "method": {"name": "r²SCAN+U without spin–orbit coupling or phonons, as the bare bands' conductivity masses, averaged over each edge's carriers at 300 K", "program": "The DFT code and BoltzTraP2 26.3.1"}, "notes": ["A carrier's mass is the harmonic mean over directions.", "The distance to the next band is the least at one k-point, among the states within 0.1 eV of the edge.", "A density-of-states mass is that of one band with both spins which would hold as many carriers.", "The moments are held in their order, which a real crystal may have lost at 300 K. Another order, even of nearly the same energy, can halve or double a heavy mass.", "Values are capped at 50 mₑ. A heavier mass is only rough, and the interpolation's noise can make it far too light.", "These masses can depend strongly on the U, and with the same U two codes differed by a quarter in one of our tests. Real carriers in such a crystal may hop as small polarons, which are left out.", "Coordinates of k are in the reciprocal axes of the conventional cell.", "The remaining notes are on the crystal's structure and ground state.", "In our tests on oxides, the gap in r²SCAN with a U missed measured ones by 0.5 eV on average, and was about as often too wide as too narrow.", "r²SCAN+U can choose the wrong magnetic order, or give one to a crystal that really has none."], "caution": "Some of these results are doubtful; see the notes after them.", "values": {"electron_mass_mₑ": "over 50", "electron_masses_by_direction_mₑ": {"at 9° from [01−1]": "over 50", "at 26° from [1−1−1]": "over 50", "at 22° from [110]": "over 50"}, "electron_density_of_states_mass_mₑ": 19, "effective_density_of_conduction_states_at_300_K_per_cm3": 2e+21, "conduction_bottom_at": "zone-boundary point k = (0.5, −0.5, 0)", "distance_to_the_next_conduction_band_of_its_spin_eV": 1.83, "distance_to_the_conduction_bottom_of_the_other_spin_eV": 1.27, "hole_mass_mₑ": "over 50", "hole_masses_by_direction_mₑ": {"along a": 25, "at 3° from the normal to the ac plane": "over 50", "at 3° from c": "over 50"}, "hole_density_of_states_mass_mₑ": 16, "effective_density_of_valence_states_at_300_K_per_cm3": 1.6e+21, "valence_top_at": "Γ", "distance_to_the_next_valence_band_of_its_spin_eV": 2.07, "distance_to_the_valence_top_of_the_other_spin_eV": 0.5}, "structure": {"cell": {"a": 4.939, "b": 7.006, "c": 8.183, "alpha": 90.21, "beta": 90.53, "gamma": 108.82}, "sites": [["Li", "1a", 0, 0, 0], ["Li", "1a", 0.1211, 0.4341, 0.6909], ["Li", "1a", 0.6625, 0.6811, 0.4983], ["Fe", "1a", 0.6359, 0.6136, 0.8681], ["V", "1a", 0.0488, 0.0623, 0.3496], ["P", "1a", 0.0528, 0.4189, 0.0704], ["P", "1a", 0.2349, 0.8649, 0.6727], ["P", "1a", 0.4326, 0.8156, 0.1747], ["P", "1a", 0.633, 0.2516, 0.558], ["O", "1a", 0.0408, 0.843, 0.8169], ["O", "1a", 0.0701, 0.8575, 0.5119], ["O", "1a", 0.2122, 0.4093, 0.9133], ["O", "1a", 0.2067, 0.9217, 0.1802], ["O", "1a", 0.2645, 0.5791, 0.1948], ["O", "1a", 0.3947, 0.711, 0.6675], ["O", "1a", 0.4456, 0.2434, 0.4111], ["O", "1a", 0.4669, 0.0853, 0.6888], ["O", "1a", 0.5876, 0.847, 0.0138], ["O", "1a", 0.635, 0.863, 0.3223], ["O", "1a", 0.7119, 0.4522, 0.6498], ["O", "1a", 0.7916, 0.4797, 0.0418], ["O", "1a", 0.9169, 0.2149, 0.5235], ["O", "1a", 0.9868, 0.2197, 0.1615]], "relaxed_in": "r²SCAN+U (U = 2.5 eV on Fe and 1 eV on V)", "starting_structure": "a calculated one from the Materials Project"}, "ground_state": {"method": "r²SCAN+U", "program": "dft", "energy_above_hull_meV_per_atom": 10, "magnetic_order": "ferromagnetic", "kind_of_order_is_decided_in_this_method": false}, "notes_on_the_results": {"notes": ["Electrons, whose edge lies at the zone-boundary point k = (0.5, −0.5, 0): 150 mₑ at 9° from [01−1], 310 at 26° from [1−1−1] and 630 at 22° from [110], with a harmonic mean of 260. Their density-of-states mass, that of one band with both spins which would hold as many carriers as all their valleys do, is 18.6 mₑ. At the edge's own wavevector, the next band of its spin lies 1.95 eV higher. Among the states within 0.1 eV of the edge, that vertical distance falls to about 1.83 eV. The other spin's edge lies about 1.27 eV higher.", "Holes, whose edge lies at Γ: 24.6 mₑ along a, 1900 at 3° from the normal to the ac plane and 8700 at 3° from c, with a harmonic mean of 73. Their density-of-states mass, that of one band with both spins which would hold as many carriers as all their valleys do, is 15.7 mₑ. At the edge's own wavevector, the next band of its spin lies 2.15 eV lower. Among the states within 0.1 eV of the edge, that vertical distance falls to about 2.07 eV. The other spin's edge lies about 0.50 eV lower.", "The gap of these bands, 1.25 eV, is well under HSE06's, 2.20, but HSE06 can overstate the gaps of such compounds, so either may be the nearer.", "The remaining notes are on the crystal's structure and ground state.", "The magnetic order is undecided, since the lowest states are too close to rank with confidence."], "on_the_method": {"known_error": "We have no test on magnets or on bands as narrow as its electrons' and holes', whose masses depend strongly on the functional and the U, and whose real carriers often hop as small polarons."}}, "run_times": {"this_property": ["r²SCAN+U single point with band energies, 4 runs (23 atoms, 192 k-points, spin-polarised): from 81 s (bands at 40 k-points) to 3.0 min (bands at 320 k-points) on 16 vCPUs (Intel Xeon), summing to 9.5 min.", "BoltzTraP2, band interpolation and Boltzmann transport (23 atoms, 2 bands, 106 irreducible k-points): 3 s on 4 vCPUs (AMD EPYC).", "Together these used 2.5 vCPU-hours."]}}